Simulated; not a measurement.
{"formula": "Mg2In2Sn", "space_group": "C2/c", "property": "relaxed structure and formation energy", "method": {"name": "r²SCAN", "program": "dft", "known_error": "On alloys and other crystals with few anions or none in our tests, it missed measured formation enthalpies by 0.05 eV per atom and volumes by 1.5% on average. Its competing phases and elements may have used any of our builds. Put on one zero, their energies agreed within 0.13 meV per atom in nine of ten, but about one magnetic run in fifty ended in another state."}, "notes": ["The values with spin–orbit coupling rest on a further run, with no atom moved. All the others leave it out.", "The hull is built from a list of measured and predicted phases of these elements, in the same method. Most of those were relaxed by a learned potential and then loosely by DFT, which in a few left the potential's cell as it was.", "The states at the Fermi level are averaged over about 0.1 eV.", "The formation energy is relative to hcp Mg, tetragonal In and grey Sn.", "Our list of phases has no other structure of this formula, so none was compared.", "r²SCAN puts grey tin, the reference for Sn, about 0.1 eV per atom too far below white tin, the metal (against the real difference in Mehl et al., arXiv:2010.07168). So a metal's formation energy can be about 0.1 eV too high for each Sn atom, as our fit to measured intermetallics also finds, with a wide scatter. That changes its energy above the hull only where elemental Sn is a competing phase."], "values": {"formation_energy_eV_per_atom": -0.046, "energy_above_hull_meV_per_atom": 111, "cohesive_energy_eV_per_atom": 2.34, "band_gap_eV": 0.0, "states_at_fermi_level_per_eV_per_atom": 0.37, "unenhanced_sommerfeld_coefficient_mJ_per_K2_per_mol_of_atoms": 0.87, "density_g_per_cm3": 5.19, "volume_Å3_per_atom": 25.4, "magnetic_order": "none", "formation_energy_with_spin_orbit_eV_per_atom": -0.047, "band_gap_with_spin_orbit_eV": 0.0, "states_at_fermi_level_with_spin_orbit_per_eV_per_atom": 0.37, "dimensions_of_bonding": 3, "is_polar": false, "nearest_neighbours_Å": {"Mg–In": 2.95, "Mg–Sn": 3.0}, "neighbours": {"Mg": "5 In at 2.95 to 3.29 Å, 3 Sn (1 at 3.00 and 2 at 3.01 Å) and 2 Mg at 3.12 and 3.19 Å", "In": "5 Mg at 2.95 to 3.29 Å, 3 In (2 at 3.29 and 1 at 3.33 Å) and 2 Sn at 3.33 and 3.38 Å", "Sn": "6 Mg (2 at 3.00 and 4 at 3.01 Å) and 4 In (2 at 3.33 and 2 at 3.38 Å)"}, "lowest_mixture_of_other_formulas": [{"formula": "Mg2Sn", "space_group": "Fm-3m", "share_of_atoms": 0.6, "formation_energy_eV_per_atom": -0.26, "structure_is_from": "the Materials Project"}, {"formula": "In", "share_of_atoms": 0.4}], "energy_above_that_mixture_meV_per_atom": 111}, "structure": {"cell": {"a": 14.506, "b": 5.104, "c": 8.071, "beta": 121.78}, "sites": [["Mg", "8f", 0.0789, 0.1887, 0.1678], ["In", "8f", 0.1822, 0.3101, 0.6099], ["Sn", "4e", 0, 0.6891, 0.25]], "relaxed_in": "r²SCAN", "before_relaxation": {"source": "a calculated one from the Alexandria database", "space_group": "C2/c", "cell": {"a": 14.617, "b": 5.191, "c": 7.988, "beta": 120.21}, "sites": [["Mg", "8f", 0.0806, 0.1788, 0.1685], ["In", "8f", 0.1812, 0.3221, 0.609], ["Sn", "4e", 0, 0.6806, 0.25]]}}, "notes_on_the_results": {"notes": ["DFT reaches this structure both by itself and after a learned potential has taken the relaxation's first steps. No distortion of lower symmetry was looked for, except any that an order of spins or orbitals brings, so the crystal may be unstable against one.", "No moments survive from a start with parallel spins."]}, "run_times": {"relaxation_and_ground_state": ["The learned potential PET-MAD, first guess at the structure, which DFT may not use (10 atoms): 15 s on 4 vCPUs (AMD EPYC).", "r²SCAN single point, 3 runs (10 atoms): from 10 s (135 k-points, light settings) to 22 s (45 k-points, spin-polarised) on 4 vCPUs (Intel Xeon), summing to 51 s.", "r²SCAN single point, 2 runs (10 atoms): 6 s (360 k-points) and 8 s (135 k-points, spin-polarised, light settings) on 16 vCPUs (AMD EPYC).", "r²SCAN relaxation, 3 runs (10 atoms): from 6 s (72 k-points, 4 steps) to 18 s (147 k-points, 10 steps) on 16 vCPUs (AMD EPYC), summing to 39 s.", "r²SCAN single point with band energies (10 atoms, 192 k-points, bands at 239 k-points): 15 s on 16 vCPUs (AMD EPYC).", "r²SCAN single point with density of states (10 atoms, 72 k-points, 576-point k-mesh for the density of states): 10 s on 16 vCPUs (AMD EPYC).", "r²SCAN+SOC single point with density of states (10 atoms, 72 k-points, 576-point k-mesh for the density of states): 26 s on 16 vCPUs (AMD EPYC).", "Together these used 32 vCPU-minutes."]}}